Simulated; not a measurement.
{"formula": "V2GaAl2", "space_group": "C2/c", "property": "Bader charges", "method": {"name": "r²SCAN, with Bader's analysis of the density", "program": "our DFT code", "known_error": "In our tests on over 100 crystals, our DFT code's and VASP's mean charges of an element differed by 0.01 e in the median, and by about 0.3 e at most, in perchlorates, where our DFT code's match a calculation with all the electrons."}, "notes": ["A Bader charge is not an oxidation state: in a salt it's usually smaller, and in an alloy it also counts how the atoms share the space.", "Our own script averages the atoms' charges, and gives any maximum of the density on a bond between two like atoms of a non-metal or metalloid to those atoms.", "Electrons between the atoms, as in an electride, count as an atom's unless the density has a maximum there."], "caution": "The crystal's structure or ground state is in some doubt; see the notes after the results.", "values": {"mean_charges_e": {"V": 0.36, "Ga": -1.02, "Al": 0.15}, "mean_basin_volumes_Å3": {"V": 13.2, "Ga": 18.4, "Al": 14.3}}, "structure": {"cell": {"a": 9.685, "b": 4.769, "c": 6.768, "beta": 109.84}, "sites": [["V", "8f", 0.0877, 0.157, 0.4402], ["Ga", "4e", 0, 0.6683, 0.25], ["Al", "8f", 0.2006, 0.347, 0.1542]], "relaxed_in": "r²SCAN", "starting_structure": "a calculated one from the Alexandria database"}, "ground_state": {"method": "r²SCAN", "program": "our DFT code", "energy_above_hull_meV_per_atom": 95, "magnetic_order": "antiferromagnetic"}, "notes_on_the_results": {"notes": ["The remaining notes are on the crystal's structure and ground state.", "Only some starts reach its moments, and DFT often gives such a metal moments that the real one lacks, so this one's may not be real."]}, "run_times": {"this_property": ["Our DFT code, r²SCAN single point with Bader charges (20 atoms, 288 k-points, spin-polarised): 55 s on 16 vCPUs (AMD EPYC)."]}}